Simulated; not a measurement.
{"formula": "As2TeSe2", "space_group": "C2/m", "property": "point defect", "of": {"defect": "Ge on As's site", "site": ["As", "4i", 0.2952, 0, 0.8632]}, "method": {"name": "DD-RSH-CAM supercell at one k-point, with the atoms held where r²SCAN+rVV10 left them after a search in PBEsol, and corrected for its size, with r²SCAN+rVV10's changes of energy in a larger supercell of 100 atoms at four k-points", "program": "VASP 6.6.1, with our DFT code for the band gap and the permittivities, our DFT code for the step to the valence-band top, and pydefect 0.10.1 for the correction", "known_error": "Seventeen donors' levels were 0.19 eV from measured ones on average, but the six deeper than 0.1 eV were 0.4 off and the worst 1.7; those tests had no larger supercell. Any check of this hybrid's levels against measurement, here or in the notes, used r²SCAN's step from the supercell's highest filled level to the valence-band top. None was repeated with the hybrid's own step, which is used here. That step is calculated in our DFT code, and is taken to be the same in VASP. The hybrid's difference from r²SCAN was taken in the first supercell, in which the perfect crystal differs by 0.18 Å (root mean square) from the crystal's own cell. It is assumed to hold for the unmoved crystal too, which wasn't tested, so the levels' places in the gap are less sure."}, "notes": ["Only the nearest neighbours are listed, so longer bonds may be left out.", "The remaining notes are on the crystal's structure and ground state.", "Without spin–orbit coupling, a narrow gap in r²SCAN+rVV10 of a compound of Sb, Te, Hg or Tl can be too wide as well as too narrow."], "caution": "Some of these results are doubtful; see the notes after them.", "structure": {"cell": {"a": 14.327, "b": 3.842, "c": 9.507, "beta": 94.86}, "sites": [["As", "4i", 0.1178, 0, 0.4333], ["As", "4i", 0.2952, 0, 0.8632], ["Te", "4i", 0.4738, 0, 0.7213], ["Se", "4i", 0.1373, 0, 0.9653], ["Se", "4i", 0.2662, 0, 0.3298]], "relaxed_in": "r²SCAN+rVV10", "starting_structure": "a calculated one, made by putting other elements into a structure from the Materials Project or the Crystallography Open Database and relaxing it with the learned potential PET-OMat"}, "values": {"host_band_gap_eV": 0.91, "stable_charges": [1, 0, -1], "transition_levels": [{"charges": "+1/0", "above_valence_band_eV": 0.32, "below_conduction_band_eV": 0.59}, {"charges": "0/-1", "above_valence_band_eV": 0.38, "below_conduction_band_eV": 0.53}]}, "ground_state": {"method": "r²SCAN+rVV10", "program": "our DFT code", "energy_above_hull_meV_per_atom": 2, "magnetic_order": "none"}, "notes_on_the_results": {"notes": ["Charges from +1 to −1 were calculated, in a supercell of 50 atoms whose images lie 9.5 Å apart. There, at one mean-value k-point, away from Γ, VASP relaxed ten defect structures with PBEsol, and then, with r²SCAN+rVV10, the best at each charge that the defect held. A relaxation stops, often at its first step in the second functional, once it is predicted to gain under 4 meV more in the first or 8 meV in the second, and that gain is counted. One that runs out of steps may have up to 50 meV left. The size correction (after Kumagai and Oba) uses a static permittivity of 16 to 173 by axis. Of two sites it is on the one that is lowest at a charge of −1, by 0.07 eV in PBEsol. Its other charges were started only there, and on another site its levels may differ.", "VASP then ran DD-RSH-CAM on three of the defect's structures and on the perfect cell, with the atoms held. Those are the states that were stable in r²SCAN or might become so, and the hybrid hasn't tested any other charge. The valence-band top is the perfect cell's highest level, moved by DD-RSH-CAM's own step from its k-point to the true top, and the gap of 0.9 eV is DD-RSH-CAM's by our DFT code. These values leave out spin–orbit coupling, which narrows the ground state's gap by 0.06 eV. The step from the perfect cell's highest filled level to the valence-band top is 0.20 eV, by two DD-RSH-CAM runs in our DFT code on r²SCAN+rVV10's structures: the perfect supercell at its one k-point, and the crystal's own cell on a k-mesh. Having only one k-point shifts that level, usually downwards through the exact exchange, and counting the step from it cancels that error. DD-RSH-CAM's share of exact exchange falls from 100% at short range to 6% at long range, which is the inverse of the crystal's electronic permittivity, and is half way between at 0.4 Å.", "With r²SCAN+rVV10, VASP also relaxed the states that the first supercell counted, and that come within 1 eV of being stable, in a larger supercell, of 100 atoms whose images lie 14.3 Å apart, and corrected them likewise. That changed their energies by +0.09 eV at +1, +0.06 eV at 0 and +0.05 eV at −1. Those relaxations had one k-point, and the energies are from a last single point on a shifted 2×2×2 mesh, which is four k-points. In the first supercell the perfect crystal's atoms relaxed by 0.18 Å (root mean square) from the structure that gives its band edges, and in the larger by only 0.01 Å. So the first move is taken to be an artefact of that cell's one k-point, and those changes include undoing it. The search for the defect's site and structures, and for the charges that it holds, was made in the first cell, so a lower site or state may have been missed, and the bond lengths that are given here are rough. DD-RSH-CAM wasn't run in that cell, and its energies at those charges are given the same changes.", "As the Fermi level rises through the gap, the defect's charge goes from +1 to 0, then −1. (+1/0) lies 0.32 eV above the valence-band top and 0.59 eV below the conduction-band bottom. (0/−1) lies 0.38 eV above the valence-band top and 0.53 eV below the conduction-band bottom.", "At a charge of −1, it has 5 Se at 2.60 to 2.76 Å and 1 Te at 3.00 Å, where As had 5 Se at 2.54 to 2.75 Å and 1 Te at 2.99 Å. At a charge of 0, with one unpaired electron and 58% of the atoms' spin on one Ge, one Te and two Se, it has 5 Se at 2.52 to 2.69 Å and 1 Te at 2.98 Å, where As had 5 Se at 2.54 to 2.75 Å and 1 Te at 2.99 Å. At a charge of +1, it has 5 Se at 2.48 to 2.61 Å and 1 Te at 2.97 Å, where As had 5 Se at 2.54 to 2.75 Å and 1 Te at 2.99 Å.", "The charge 0 is stable by only 0.03 eV, which is within this method's error, so it may not be stable at all."]}, "run_times": {"this_property": ["Our DFT code, r²SCAN DFPT permittivity and Born charges with their ground state (10 atoms, 108 k-points, further k-points of its own for the field's response): 67 s on 16 vCPUs (AMD EPYC).", "Our DFT code, RPA@r²SCAN dielectric matrix at one q-point with its ground state (10 atoms, 3 k-points, 1,088 empty bands, 150 eV screening cutoff): 24 s on 16 vCPUs (AMD EPYC).", "Our DFT code, DD-RSH-CAM single point (10 atoms, 60 k-points): 3.0 min on 16 vCPUs (AMD EPYC).", "Our DFT code, DD-RSH-CAM's screened stand-in single point with band energies (10 atoms, 60 k-points, bands at 8 k-points): 3.7 min on 16 vCPUs (AMD EPYC).", "Our DFT code, r²SCAN single point, 2 runs (10 atoms): 8 s (40 k-points) and 13 s (144 k-points) on 4 vCPUs (AMD EPYC).", "Our DFT code, r²SCAN single point with band energies (10 atoms, 108 k-points, bands at 158 k-points): 12 s on 16 vCPUs (AMD EPYC).", "Our DFT code, r²SCAN single point with band energies, 4 runs (10 atoms): from 11 s (108 k-points, bands at 11 k-points) to 17 s (80 k-points, bands at 4 k-points) on 4 vCPUs (AMD EPYC), summing to 56 s.", "Our DFT code, HSE06 single point with band energies (10 atoms, 60 k-points, bands at 8 k-points): 3.5 min on 16 vCPUs (AMD EPYC).", "Our DFT code, r²SCAN DFPT Γ-point phonons, permittivity and Born charges with their ground state (10 atoms, 108 k-points, further k-points of its own for the field's response): 2.0 min on 16 vCPUs (AMD EPYC).", "Our DFT code, r²SCAN DFPT Γ-point phonons with their ground state (10 atoms, 432 k-points): 2.4 min on 16 vCPUs (AMD EPYC).", "pydefect, finite-size charge corrections, 13 runs: 2 to 4 s each on 4 vCPUs, summing to 37 s.", "Our DFT code, DD-RSH-CAM single point of the perfect supercell for the step to the valence-band top (50 atoms, 1 k-point): 21 s on 16 vCPUs (Intel Xeon).", "Our DFT code, DD-RSH-CAM single point with band edges for the step to the valence-band top (10 atoms, 84 k-points): 20 s on 16 vCPUs (Intel Xeon).", "Its runs, timed or not, include those on the perfect crystal, and the semilocal search for the defect's structures."]}}